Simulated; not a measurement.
{"formula": "C10H12N4OS", "space_group": "P-1", "property": "electric field gradients and quadrupole couplings", "method": {"name": "r²SCAN+rVV10", "program": "dft", "known_error": "In our tests on 74 crystals, 83 quadrupole couplings of various elements lay typically 10% from the measured ones, and within 25% four times in five, though small ones can be far off."}, "notes": ["The gradients are for atoms at rest. Vzz is the tensor's principal value of largest size. A coupling is the size of eQVzz/h, for the isotope's tabulated quadrupole moment Q (Stone, IAEA, INDC(NDS)-0833, 2021). A site's number counts its element's sites in the structure's order.", "Our tests had no ²H, and no ¹⁴N in a molecule. Where water or a CH₃, NH₃ or NH₄ group turns, a measured coupling is an average, and can be far smaller.", "The remaining notes are on the crystal's structure and ground state.", "In a crystal of molecules, the gap in r²SCAN+rVV10 was typically 35 to 45% narrower than by G₀W₀ in our tests."], "caution": "Some of these results are doubtful; see the notes after them.", "values": {"sites": {"C1": {"Vzz_1e21_V_per_m2": 2.73, "asymmetry": 0.16}, "C2": {"Vzz_1e21_V_per_m2": 2.69, "asymmetry": 0.21}, "C3": {"Vzz_1e21_V_per_m2": 2.47, "asymmetry": 0.35}, "C4": {"Vzz_1e21_V_per_m2": 1.96, "asymmetry": 0.23}, "C5": {"Vzz_1e21_V_per_m2": -2.06, "asymmetry": 0.17}, "C6": {"Vzz_1e21_V_per_m2": -1.58, "asymmetry": 0.56}, "C7": {"Vzz_1e21_V_per_m2": 2.28, "asymmetry": 0.28}, "C8": {"Vzz_1e21_V_per_m2": 0.69, "asymmetry": 0.26}, "C9": {"Vzz_1e21_V_per_m2": -3.58, "asymmetry": 0.28}, "C10": {"Vzz_1e21_V_per_m2": 3.73, "asymmetry": 0.37}, "H1": {"Vzz_1e21_V_per_m2": 2.87, "asymmetry": 0.07, "isotope": "2H", "quadrupole_coupling_size_MHz": 0.198, "highest_NQR_line_MHz": 0.152}, "H2": {"Vzz_1e21_V_per_m2": 3.34, "asymmetry": 0.18, "isotope": "2H", "quadrupole_coupling_size_MHz": 0.231, "highest_NQR_line_MHz": 0.184}, "H3": {"Vzz_1e21_V_per_m2": 2.91, "asymmetry": 0.1, "isotope": "2H", "quadrupole_coupling_size_MHz": 0.201, "highest_NQR_line_MHz": 0.156}, "H4": {"Vzz_1e21_V_per_m2": 2.86, "asymmetry": 0.07, "isotope": "2H", "quadrupole_coupling_size_MHz": 0.198, "highest_NQR_line_MHz": 0.152}, "H5": {"Vzz_1e21_V_per_m2": 3.41, "asymmetry": 0.17, "isotope": "2H", "quadrupole_coupling_size_MHz": 0.236, "highest_NQR_line_MHz": 0.187}, "H6": {"Vzz_1e21_V_per_m2": 2.76, "asymmetry": 0.03, "isotope": "2H", "quadrupole_coupling_size_MHz": 0.19, "highest_NQR_line_MHz": 0.144}, "H7": {"Vzz_1e21_V_per_m2": 3.03, "asymmetry": 0.18, "isotope": "2H", "quadrupole_coupling_size_MHz": 0.209, "highest_NQR_line_MHz": 0.166}, "H8": {"Vzz_1e21_V_per_m2": 2.79, "asymmetry": 0.03, "isotope": "2H", "quadrupole_coupling_size_MHz": 0.193, "highest_NQR_line_MHz": 0.146}, "H9": {"Vzz_1e21_V_per_m2": 2.63, "asymmetry": 0.06, "isotope": "2H", "quadrupole_coupling_size_MHz": 0.182, "highest_NQR_line_MHz": 0.139}, "H10": {"Vzz_1e21_V_per_m2": 2.89, "asymmetry": 0.07, "isotope": "2H", "quadrupole_coupling_size_MHz": 0.199, "highest_NQR_line_MHz": 0.153}, "H11": {"Vzz_1e21_V_per_m2": 2.57, "asymmetry": 0.08, "isotope": "2H", "quadrupole_coupling_size_MHz": 0.177, "highest_NQR_line_MHz": 0.137}, "H12": {"Vzz_1e21_V_per_m2": 2.79, "asymmetry": 0.03, "isotope": "2H", "quadrupole_coupling_size_MHz": 0.193, "highest_NQR_line_MHz": 0.146}, "O": {"Vzz_1e21_V_per_m2": 17.7, "asymmetry": 0.77, "isotope": "17O", "quadrupole_coupling_size_MHz": 11.0, "highest_NQR_line_MHz": 3.02}, "N1": {"Vzz_1e21_V_per_m2": 8.27, "asymmetry": 1.0, "isotope": "14N", "quadrupole_coupling_size_MHz": 4.09, "highest_NQR_line_MHz": 4.08}, "N2": {"Vzz_1e21_V_per_m2": -8.24, "asymmetry": 0.45, "Vzz_axis": "at 87° to its shortest bond (to C)", "isotope": "14N", "quadrupole_coupling_size_MHz": 4.07, "highest_NQR_line_MHz": 3.51}, "N3": {"Vzz_1e21_V_per_m2": -7.32, "asymmetry": 0.78, "Vzz_axis": "at 88° to the line to its nearest atom, an H", "isotope": "14N", "quadrupole_coupling_size_MHz": 3.62, "highest_NQR_line_MHz": 3.42}, "N4": {"Vzz_1e21_V_per_m2": -12.3, "asymmetry": 0.86, "Vzz_axis": "at 62° to the line to its nearest atom, an H", "isotope": "14N", "quadrupole_coupling_size_MHz": 6.07, "highest_NQR_line_MHz": 5.86}, "S": {"Vzz_1e21_V_per_m2": 22.2, "asymmetry": 0.37, "isotope": "33S", "quadrupole_coupling_size_MHz": 37.3, "highest_NQR_line_MHz": 19.1}}}, "structure": {"cell": {"a": 5.895, "b": 6.345, "c": 15.294, "alpha": 89.17, "beta": 83.79, "gamma": 65.69}, "sites": [["C", "2i", 0.0763, 0.1664, 0.1316], ["C", "2i", 0.073, 0.131, 0.8679], ["C", "2i", 0.1162, 0.9435, 0.1058], ["C", "2i", 0.1452, 0.6863, 0.8191], ["C", "2i", 0.1602, 0.7023, 0.3306], ["C", "2i", 0.1586, 0.0167, 0.5923], ["C", "2i", 0.2941, 0.9882, 0.819], ["C", "2i", 0.3508, 0.786, 0.051], ["C", "2i", 0.3326, 0.763, 0.7956], ["C", "2i", 0.4088, 0.5897, 0.2788], ["H", "2i", 0.0452, 0.3047, 0.8871], ["H", "2i", 0.093, 0.2221, 0.3272], ["H", "2i", 0.166, 0.5162, 0.7988], ["H", "2i", 0.2214, 0.2281, 0.1141], ["H", "2i", 0.2591, 0.0831, 0.4053], ["H", "2i", 0.3151, 0.7752, 0.9828], ["H", "2i", 0.3322, 0.2423, 0.5606], ["H", "2i", 0.4205, 0.6101, 0.0752], ["H", "2i", 0.4191, 0.6995, 0.2239], ["H", "2i", 0.4408, 0.0443, 0.7973], ["H", "2i", 0.4452, 0.426, 0.6794], ["H", "2i", 0.4992, 0.8468, 0.0505], ["O", "2i", 0.4395, 0.3696, 0.2488], ["N", "2i", 0.0059, 0.6096, 0.3573], ["N", "2i", 0.0688, 0.9282, 0.3584], ["N", "2i", 0.1904, 0.214, 0.5961], ["N", "2i", 0.2062, 0.0612, 0.3458], ["S", "2i", 0.3429, 0.7604, 0.5424]], "relaxed_in": "r²SCAN+rVV10", "starting_structure": "a measured one from the Crystallography Open Database"}, "ground_state": {"method": "r²SCAN+rVV10", "program": "dft", "energy_above_hull_meV_per_atom": 246, "magnetic_order": "none"}, "notes_on_the_results": {"notes": ["By Löwdin's projections, N1's p orbital along the axis of Vzz holds 0.98 electrons, and the two across it 1.40 each on average; N2's p orbital along the axis of Vzz holds 1.51 electrons, and the two across it 1.14 each on average; N4's p orbital along the axis of Vzz holds 1.78 electrons, and the two across it 1.16 each on average. These counts move charge from anions to cations, so they compare only between sites with like neighbours, and to about 0.03 electron. In our tests such counts followed large changes of a gradient, but not always those of about 10%.", "Where the asymmetry is near 1, Vzz's sign and axis say little."]}, "run_times": {"this_property": ["r²SCAN+rVV10 single point with electric field gradients (56 atoms, 96 k-points): 25 s on 16 vCPUs (AMD EPYC).", "r²SCAN+rVV10 single point (56 atoms, 96 k-points): 48 s on 16 vCPUs (AMD EPYC).", "Together these used 19 vCPU-minutes."]}}